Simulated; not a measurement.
{"formula": "Ca14LaMg", "space_group": "P4/mmm", "property": "orbital make-up of the electronic states", "method": {"name": "r²SCAN, with Löwdin's projections of the states", "program": "our DFT code", "known_error": "In our tests on 61 crystals, our DFT code and VASP agreed within 0.05 eV on a centre and 1 point on a share nine times in ten, but another choice of orbitals often changes a share by 10 to 60% of itself, and typically moves a centre by 0.1 eV, or by 0.3 for an early metal's d and 0.7 for a metal's p."}, "notes": ["Our DFT code projects the states on free atoms' orbitals, made orthogonal by Löwdin's method, and our own script averages over energy, so counts and shares are approximate.", "A shell's centre is the mean energy of the middle 80% of its filled states, over all its element's atoms, and its marks are the means around their 10% and 90% points. Its count includes its share of the bonds, so a formally empty shell has one too.", "Energies are from the Fermi level, and states are counted down to −12 eV, or −17 for La 5d. A shell may have gaps between its marks, so its centre is a mean and needn't be a level. Weight in a distant band can pull a mark far out, and the centre too.", "Densities of states are of both spins, and are converged to about 5%, except beside narrow peaks and in dips. Those at the Fermi level are averaged over about 0.1 eV, so beside a steep edge they take in its tail.", "The rest of the states lies in shells that aren't named, such as most elements' outer s, or in no orbital, as between the atoms. Most metals' empty p shells aren't projected on, so their neighbours' counts and shares take in part of that weight.", "The empty d shell of Ca is projected on for the shares, and not for the counts.", "The d shells of Ca and La are wide enough to take in part of the neighbours' states, so their weight in the filled states and at the Fermi level can be too high.", "The f shell of La is empty in the free atom, so its count is mixed in from other states, and its weight in the filled states and at the Fermi level depends much on the projection.", "The remaining notes are on the crystal's structure and ground state.", "r²SCAN can give a metal moments that are too large, or that the real one lacks, and can choose the wrong order."], "values": {"filled_shells": {"La 5d": {"electrons_per_atom": 3.1, "centre_eV": -0.77, "lower_mark_eV": -1.7, "upper_mark_eV": -0.2}, "La 4f": {"electrons_per_atom": 0.038, "centre_eV": null}}, "states_at_the_fermi_level_per_eV_per_atom": 0.88, "mean_states_per_eV_per_atom_in_ranges_from_the_fermi_level": {"−1.5 to 0 eV": 0.81, "−0.3 to 0 eV": 0.93, "0 to 0.3 eV": 0.99, "0 to 1.5 eV": 1.64}, "shares_at_the_fermi_level_percent": {"Ca 3d": 63, "La 5d": 8, "La 4f": 1, "the rest": 29}, "states_at_the_fermi_level_per_eV_per_atom_of_its_element": {"Ca 3d": 0.63, "La 5d": 1.09, "La 4f": 0.077}}, "structure": {"cell": {"a": 7.808, "c": 10.888}, "sites": [["Ca", "1a", 0, 0, 0], ["Ca", "1c", 0.5, 0.5, 0], ["Ca", "2e", 0, 0.5, 0.5], ["Ca", "2f", 0, 0.5, 0], ["Ca", "8r", 0.2541, 0.2541, 0.2584], ["La", "1b", 0, 0, 0.5], ["Mg", "1d", 0.5, 0.5, 0.5]], "relaxed_in": "r²SCAN", "starting_structure": "a calculated one from the Alexandria database"}, "ground_state": {"method": "r²SCAN", "program": "our DFT code", "energy_above_hull_meV_per_atom": 40, "magnetic_order": "antiferromagnetic"}, "notes_on_the_results": {"notes": ["La 4f's centre comes out at −0.42 eV, with marks at −1.3 and −0.1, but it holds too few electrons for those to be given as values.", "Within 1.5 eV of the Fermi level the density of states, per eV and atom and averaged over about 0.1 eV, is highest (3.06) at the upper end of that range. Within 1.5 eV of the Fermi level it is lowest (0.57) at the lower end of that range."]}, "run_times": {"this_property": ["Our DFT code, r²SCAN single point with density of states, 2 runs (32 atoms, 75 k-points, 243-point k-mesh for the density of states, spin-polarised): 5.0 to 5.3 min each on 16 vCPUs (Intel Xeon).", "Of these, the runs added for the analysis of the shells (methods run: r²SCAN) used 85 vCPU-minutes.", "Of these, the runs added for the analysis of the Fermi level (methods run: r²SCAN) used 80 vCPU-minutes.", "A calculation may also rest on runs that weren't added for it."]}}